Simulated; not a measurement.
{"formula": "Y4Zr2Sn3N3", "space_group": "C2/c", "property": "orbital make-up of the electronic states", "method": {"name": "r²SCAN, with Löwdin's projections of the states", "program": "our DFT code", "known_error": "In our tests on 61 crystals, our DFT code and VASP agreed within 0.05 eV on a centre and 1 point on a share nine times in ten, but another choice of orbitals often changes a share by 10 to 60% of itself, and typically moves a centre by 0.1 eV, or by 0.3 for an early metal's d and 0.7 for a metal's p."}, "notes": ["Our DFT code projects the states on free atoms' orbitals, made orthogonal by Löwdin's method, and our own script averages over energy, so counts and shares are approximate.", "A shell's centre is the mean energy of the middle 80% of its filled states, over all its element's atoms, and its marks are the means around their 10% and 90% points. Its count includes its share of the bonds, so a formally empty shell has one too.", "What a shell has below the lowest energy that is counted, as in the 2s bands of N, O and F, is left out, so its count can be short.", "Energies are from the Fermi level, and states are counted down to −12 eV, or −17 for Sn 5s. A shell may have gaps between its marks, so its centre is a mean and needn't be a level. Weight in a distant band can pull a mark far out, and the centre too.", "Densities of states are of both spins, and are converged to about 5%, except beside narrow peaks and in dips. Those at the Fermi level are averaged over about 0.1 eV, so beside a steep edge they take in its tail.", "The rest of the states lies in shells that aren't named, such as most elements' outer s, or in no orbital, as between the atoms. Most metals' empty p shells aren't projected on, so their neighbours' counts and shares take in part of that weight.", "The d shell of Y is wide enough to take in part of the neighbours' states, so its weight in the filled states and at the Fermi level can be too high.", "These states are calculated without spin–orbit coupling, which would split Sn 5p."], "structure": {"cell": {"a": 10.447, "b": 6.047, "c": 15.259, "beta": 103.33}, "sites": [["Y", "8f", 0.1137, 0.0785, 0.0893], ["Y", "8f", 0.2175, 0.0861, 0.4107], ["Zr", "8f", 0.0592, 0.415, 0.9225], ["Sn", "4e", 0, 0.8776, 0.25], ["Sn", "8f", 0.1476, 0.436, 0.2487], ["N", "4c", 0.25, 0.25, 0], ["N", "8f", 0.0797, 0.2601, 0.5]], "relaxed_in": "r²SCAN", "starting_structure": "a calculated one from the Open Quantum Materials Database"}, "values": {"filled_shells": {"Y 4d": {"electrons_per_atom": 1.9, "centre_eV": -2.74, "lower_mark_eV": -5.7, "upper_mark_eV": -0.5}, "Zr 4d": {"electrons_per_atom": 2.7, "centre_eV": -2.71, "lower_mark_eV": -5.4, "upper_mark_eV": -0.4}, "Sn 5s": {"electrons_per_atom": 1.4, "centre_eV": -7.58, "lower_mark_eV": -9.8, "upper_mark_eV": -4.1}, "Sn 5p": {"electrons_per_atom": 2.8, "centre_eV": -2.7, "lower_mark_eV": -6.3, "upper_mark_eV": -1.2}, "N 2p": {"electrons_per_atom": 4.1, "centre_eV": -4.39, "lower_mark_eV": -5.2, "upper_mark_eV": -3.5}}, "states_at_the_fermi_level_per_eV_per_atom": 0.3, "mean_states_per_eV_per_atom_in_ranges_from_the_fermi_level": {"−1.5 to 0 eV": 0.35, "−0.3 to 0 eV": 0.33, "0 to 0.3 eV": 0.3, "0 to 1.5 eV": 0.46}, "shares_at_the_fermi_level_percent": {"Y 4d": 39, "Zr 4d": 36, "Sn 5p": 15, "N 2p": 4, "Sn 5s": 1, "the rest": 5}, "states_at_the_fermi_level_per_eV_per_atom_of_its_element": {"Y 4d": 0.35, "Zr 4d": 0.65, "Sn 5s": 0.016, "Sn 5p": 0.18, "N 2p": 0.053}}, "ground_state": {"method": "r²SCAN", "program": "our DFT code", "energy_above_hull_meV_per_atom": 124, "magnetic_order": "none"}, "notes_on_the_results": {"notes": ["Within 1.5 eV of the Fermi level the density of states, per eV and atom and averaged over about 0.1 eV, is highest (0.68) at the upper end of that range. Within 1.5 eV of the Fermi level it is lowest (0.18) at the lower end of that range."]}, "run_times": {"this_property": ["Our DFT code, r²SCAN single point with density of states (24 atoms, 7×7×7 k-mesh, 13×13×13 k-mesh for the density of states): 7.1 min on 16 vCPUs (Intel Xeon)."]}}